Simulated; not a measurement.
{"molecule": "SePh2", "what": "How diphenylselenium ionises, takes up an electron and breaks into ions, in the gas", "formula": "C12H10Se", "ligands": {"Ph": "phenyl"}, "about": "Each species is calculated as one molecule in vacuum, in its lowest form found. Molecules are chosen to fill series, and some have never been made.", "series": ["The ions of MPh2, in the gas", "The ions of SePhX, in the gas", "The ions of SeX2, in the gas", "The ions of SeH₂₋ₙPhₙ, in the gas", "The ions of SeMe₂₋ₙPhₙ, in the gas", "The ions of SePh₂₋ₙClₙ, in the gas", "Ions by the loss of Ph from MPh2, in the gas", "Ions by the loss of Ph from SePhX, in the gas", "Ions by the loss of X from SePhX, in the gas", "Ions by the loss of X from SeX2, in the gas"], "method": {"program": "PySCF 2.15.1, with density fitting. Our own code converges most of its orbitals, by direct minimisation, moves the atoms, and does some of its sums in a faster order.", "structures": "Relaxed in ωB97X-D3(BJ) and def2-TZVP (def2-SVP on C and H past 12 atoms), with core potentials beyond Kr, and with diffuse s and p functions for an anion. Differences of its forces gave the harmonic vibrations. Hirshfeld's charges and spins rest on spherical, spin-restricted Hartree–Fock atoms in their ground configurations, with fractional fillings.", "search": "A neutral's shapes, conformers and spins were searched with the learned potential OrbMol-v2, and then with DFT. Each ion was relaxed in its likely spins, first in def2-SVP, from the neutral's structure, from forms that the potential proposed and, with up to 8 atoms, from stretched and bent ones. It's the lowest form that any start reached, even if its bonds changed. Other isomers weren't searched for, and may lie lower.", "energies": "Differences of single points on those structures, with all electrons and scalar relativity (X2C), in x2c-TZVPPall with diffuse s, p and d functions (on H, x2c-TZVPall with a diffuse s). Each electronic state is the lowest found in ωB97X-D3(BJ), and the other methods start from it. Open shells are unrestricted, and so is a singlet where that was found to lower it. The main method is ωB97M-V, whose VV10 term is added after convergence, and B2GP-PLYP is a double hybrid. Each species has the spin that is lowest in ωB97M-V, unless all three other functionals put another lower. PBE0, and r²SCAN more so, tend to spread a hole or an extra electron too widely, which makes such ions too stable. An anion counts only if it holds its electron, in ωB97M-V and at its own structure, since the energy of one that doesn't depends on the basis.", "shared_terms": "Every method's value includes the same spin–orbit shift, from two-component X2C with Boettger's screening, in a split-valence basis, with 30% exact and 70% non-collinear Slater exchange, whose spin part is scaled where a transition metal's spin would otherwise change. In tests that scaling itself lowered a state by up to 0.14 eV (2% of an ionisation energy), and which states had it isn't recorded. The shift can also miss much of a degenerate level's lowering, which matters most in small radicals of heavy metals. Adiabatic values and thresholds are for 0 K, with the same unscaled zero-point energies. Vertical ones have none. An affinity is positive where the anion lies below the neutral.", "neutrals_whose_search_was_refined_in_PBE0-D3(BJ)_in_dft": ["SePh2", "SePh", "Ph"]}, "checks_against_measurements": ["On 58 measured vertical ionisation energies of main-group molecules (all closed-shell, and mostly halides, hydrides and organics), ωB97M-V is off by a mean of 0.14 eV (1.3%), which passes the limit of 3% that was set beforehand, as do its trends. It had no case like this one, so this counts as unchecked.", "On 34 measured adiabatic ionisation energies of main-group molecules (mostly small hydrides, halides and alkyls, and none of Ga, In, Sn or Zn), ωB97M-V is off by a mean of 0.16 eV (1.6%), which passes the limit of 3% that was set beforehand, as do its trends. It had no case like this one, so this counts as unchecked.", "On 16 measured thresholds of dissociative ionisation (of halomethanes, three hydrides and three carbonyls), ωB97M-V is off by a mean of 0.25 eV (2.1%), which passes the limit of 3% that was set beforehand, as do its trends. It had no case like this one, so this counts as unchecked.", "Vertical affinities and the other thresholds have no check of their own."], "check_of_the_search": "120 of these molecules, of up to 25 atoms, were drawn at random and calculated again from other starts, with twice the search. Of 63 main-group ones, 59 kept their ionisation energies and adiabatic affinity within 0.05 eV (about 0.5% of an ionisation energy), and in 1 a value changed by over 0.2 eV or only one search found the ion. Of 57 with a transition metal, 54 kept their ionisation energies and adiabatic affinity within 0.05 eV (about 0.5% of an ionisation energy), and in none a value changed by over 0.2 eV or only one search found the ion.", "check_in_a_second_code": "Psi4 1.11 repeated ωB97M-V's single points for 56 small molecules drawn at random, from its own first guess and with no search for the electronic state. Of 99 adiabatic ionisation energies and affinities, 88 agree within 0.02 eV (about 0.2% of an ionisation energy, or 1% of an affinity), and 9 differ by over 0.1 eV. In 8 of those Psi4's total energies are the higher, as they would be if it stopped in a higher state. The median difference is 0.3 meV. ", "ionisation": {"vertical_ionisation_energy": {"eV": {"ωB97M-V": 7.72, "PBE0-D3(BJ)": 7.52, "r²SCAN-D4": 7.43, "B2GP-PLYP-D3(BJ)": 7.67}, "agreement": "They agree on its sign, and span 0.29 eV (4% of ωB97M-V's).", "of_which_eV": {"spin–orbit": 0.0}}, "adiabatic_ionisation_energy": {"eV": {"ωB97M-V": 7.56, "PBE0-D3(BJ)": 7.36, "r²SCAN-D4": 7.28, "B2GP-PLYP-D3(BJ)": 7.54}, "agreement": "They agree on its sign, and span 0.28 eV (4% of ωB97M-V's).", "of_which_eV": {"zero-point": 0.0, "spin–orbit": 0.0}}, "the_ion's_relaxation_from_the_neutral's_structure_in_ωB97M-V_eV": -0.17, "the_orbital_that_is_emptied_in_ωB97M-V": {"percent_on": {"Se 4p": 64, "C 2p": 34}, "rms_radius_Å": 2.3, "without_that_electron_it_is_a": "doublet"}}, "attachment": {"notes": ["At the neutral's structure, SePh2⁻ isn't bound in these calculations, so no vertical affinity is given.", "The lowest form found of SePh2⁻ doesn't hold its electron in ωB97M-V."]}, "breaking": {"a_threshold_is": "The least energy that an electron has to bring, for two parts at rest in their lowest forms. An ion can appear later than that, since no barrier or rate of breaking is calculated, and attachment happens only at the molecule's resonances, which aren't calculated either. A negative threshold means that the step gives out energy. To break a bond into neutrals or an ion pair, an electron usually has to excite the molecule first, which can take several eV more than the energy given. Only the breaks that are listed were calculated, and another, such as one within a ligand or the loss of H2 or HX, may need less.", "breaks": [{"parts": [{"species": "SePh", "name": "phenylselenium", "spins": {"SePh": "doublet", "SePh⁺": "triplet", "SePh⁻": "singlet"}, "in_ωB97M-V_eV": {"adiabatic ionisation energy": 8.25, "adiabatic electron affinity": 2.17}}, {"species": "Ph", "name": "phenyl radical", "spins": {"Ph": "doublet", "Ph⁺": "singlet", "Ph⁻": "singlet"}, "in_ωB97M-V_eV": {"adiabatic ionisation energy": 8.08, "adiabatic electron affinity": 1.12}}], "thresholds": [{"bond dissociation energy at 0 K": "SePh2 → SePh + Ph", "eV": {"ωB97M-V": 3.04, "PBE0-D3(BJ)": 3.0, "r²SCAN-D4": 2.85, "B2GP-PLYP-D3(BJ)": 3.18}, "agreement": "They agree on its sign, and span 0.33 eV (11% of ωB97M-V's).", "of_which_eV": {"zero-point": -0.13, "spin–orbit": -0.04}}, {"dissociative ionisation": "e⁻ + SePh2 → SePh⁺ + Ph + 2 e⁻", "eV": {"ωB97M-V": 11.29, "PBE0-D3(BJ)": 11.15, "r²SCAN-D4": 10.95, "B2GP-PLYP-D3(BJ)": 11.36}, "agreement": "They agree on its sign, and span 0.41 eV (4% of ωB97M-V's).", "of_which_eV": {"zero-point": -0.13, "spin–orbit": -0.03}, "dissociation_energy_of_SePh2⁺_into_these_in_ωB97M-V_eV": 3.73}, {"dissociative ionisation": "e⁻ + SePh2 → SePh + Ph⁺ + 2 e⁻", "eV": {"ωB97M-V": 11.12, "PBE0-D3(BJ)": 11.25, "r²SCAN-D4": 11.09, "B2GP-PLYP-D3(BJ)": 11.34}, "agreement": "They agree on its sign, and span 0.25 eV (2% of ωB97M-V's).", "of_which_eV": {"zero-point": -0.18, "spin–orbit": -0.04}, "dissociation_energy_of_SePh2⁺_into_these_in_ωB97M-V_eV": 3.56}, {"dissociative attachment": "e⁻ + SePh2 → SePh⁻ + Ph", "eV": {"ωB97M-V": 0.87, "PBE0-D3(BJ)": 0.84, "r²SCAN-D4": 0.64, "B2GP-PLYP-D3(BJ)": 0.93}, "agreement": "They agree on its sign, and span 0.29 eV (33% of ωB97M-V's).", "of_which_eV": {"zero-point": -0.16, "spin–orbit": 0.0}}, {"dissociative attachment": "e⁻ + SePh2 → SePh + Ph⁻", "eV": {"ωB97M-V": 1.92, "PBE0-D3(BJ)": 2.09, "r²SCAN-D4": 1.99, "B2GP-PLYP-D3(BJ)": 2.11}, "agreement": "They agree on its sign, and span 0.19 eV (10% of ωB97M-V's).", "of_which_eV": {"zero-point": -0.19, "spin–orbit": -0.04}}, {"ion pair": "e⁻ + SePh2 → SePh⁻ + Ph⁺ + e⁻", "eV": {"ωB97M-V": 8.95, "PBE0-D3(BJ)": 9.09, "r²SCAN-D4": 8.88, "B2GP-PLYP-D3(BJ)": 9.09}, "agreement": "They agree on its sign, and span 0.21 eV (2% of ωB97M-V's).", "of_which_eV": {"zero-point": -0.22, "spin–orbit": 0.0}}]}], "notes": ["In ωB97M-V the lowest dissociative ionisation here is e⁻ + SePh2 → SePh + Ph⁺ + 2 e⁻, at 11.12 eV. Another is lower in PBE0-D3(BJ) and r²SCAN-D4.", "In ωB97M-V the lowest dissociative attachment here is e⁻ + SePh2 → SePh⁻ + Ph, at 0.87 eV. It's the lowest in the other methods too."]}, "structures": [{"species": "SePh2", "spin": "singlet", "in_ωB97X-D3(BJ)": {"parts": [{"part": "Se", "count": 1, "Hirshfeld_charge_e": 0.04}, {"part": "Ph", "count": 2, "distances_Å": {"Se–C": 1.909}, "Hirshfeld_charge_e": -0.02}], "angles_degrees": {"C–Se–C": [99]}, "zero_point_energy_eV": 5.001, "atoms_Å": "Se 0.000 0.000 0.000; C 1.799 -2.224 -0.086; C 2.567 -3.261 0.451; C 2.646 -3.431 1.834; C 1.947 -2.566 2.681; C 1.163 -1.543 2.150; C 1.092 -1.367 0.763; H 1.754 -2.073 -1.168; H 3.115 -3.930 -0.217; H 3.254 -4.237 2.254; H 2.005 -2.696 3.766; H 0.606 -0.872 2.810; C 1.931 1.689 1.335; C 2.322 2.781 2.109; C 1.364 3.660 2.623; C 0.011 3.436 2.369; C -0.388 2.332 1.610; C 0.572 1.461 1.088; H 2.679 1.008 0.922; H 3.384 2.952 2.304; H 1.675 4.520 3.223; H -0.744 4.116 2.773; H -1.449 2.141 1.430"}}, {"species": "SePh2⁺", "spin": "doublet", "⟨S²⟩_in_ωB97M-V": 0.77, "starts_relaxed": {"by the learned potential": 22, "by DFT": 2}, "in_ωB97X-D3(BJ)": {"parts": [{"part": "Se", "count": 1, "Hirshfeld_charge_e": 0.41, "Hirshfeld_spin": 0.56}, {"part": "Ph", "count": 2, "distances_Å": {"Se–C": 1.861}, "Hirshfeld_charge_e": 0.29, "Hirshfeld_spin": 0.22}], "angles_degrees": {"C–Se–C": [104]}, "zero_point_energy_eV": 5.004, "atoms_Å": "Se 0.000 0.000 0.000; C 2.140 -1.755 0.324; C 2.982 -2.612 1.022; C 2.726 -2.900 2.368; C 1.630 -2.327 3.028; C 0.771 -1.475 2.345; C 1.024 -1.201 0.985; H 2.334 -1.524 -0.727; H 3.844 -3.056 0.519; H 3.396 -3.568 2.915; H 1.455 -2.540 4.085; H -0.067 -1.005 2.862; C -2.525 0.999 0.625; C -3.834 0.938 1.088; C -4.331 -0.259 1.619; C -3.525 -1.403 1.687; C -2.211 -1.359 1.238; C -1.710 -0.148 0.719; H -2.131 1.929 0.205; H -4.472 1.822 1.032; H -5.364 -0.304 1.975; H -3.932 -2.338 2.081; H -1.589 -2.256 1.260"}}], "run_times": ["ωB97X-D3(BJ) relaxations of a neutral species, with its vibrations, and its single points in four functionals and with spin–orbit coupling, and its ions at that structure, its Hartree–Fock orbitals and its dipole in small fields, in PySCF (23 atoms): 1,420 s on 16 vCPUs (AMD EPYC).", "search over the ions' shapes, conformers and spins, with the learned potential OrbMol-v2, 3 runs (11 to 23 atoms): 28 to 77 s each on 4 vCPUs (AMD EPYC).", "ωB97X-D3(BJ) relaxations of a cation, with its vibrations, and its single points in four functionals and with spin–orbit coupling, in PySCF (23 atoms): 1,571 s on 16 vCPUs (Intel Xeon).", "ωB97X-D3(BJ) relaxations of an anion, in PySCF (23 atoms): 2,814 s on 16 vCPUs (Intel Xeon).", "ωB97X-D3(BJ) relaxations of a neutral species, with its vibrations, and its single points in four functionals and with spin–orbit coupling, and its ions at that structure, its Hartree–Fock orbitals and its dipole in small fields, in PySCF (12 atoms): 1,160 s on 8 vCPUs (Intel Xeon).", "ωB97X-D3(BJ) relaxations of a cation, with its vibrations, and its single points in four functionals and with spin–orbit coupling, in PySCF (12 atoms): 1,304 s on 8 vCPUs (AMD EPYC).", "ωB97X-D3(BJ) relaxations of an anion, with its vibrations, and its single points in four functionals and with spin–orbit coupling, in PySCF (12 atoms): 1,195 s on 8 vCPUs (AMD EPYC).", "ωB97X-D3(BJ) relaxations of a neutral species, with its vibrations, and its single points in four functionals and with spin–orbit coupling, and its ions at that structure, its Hartree–Fock orbitals and its dipole in small fields, in PySCF (11 atoms): 1,164 s on 4 vCPUs (AMD EPYC).", "ωB97X-D3(BJ) relaxations of a cation, with its vibrations, and its single points in four functionals and with spin–orbit coupling, in PySCF (11 atoms): 620 s on 4 vCPUs (AMD EPYC).", "ωB97X-D3(BJ) relaxations of an anion, with its vibrations, and its single points in four functionals and with spin–orbit coupling, in PySCF (11 atoms): 691 s on 4 vCPUs (Intel Xeon)."]}